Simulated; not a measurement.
{"formula": "CuAg6Au12", "space_group": "R-3", "property": "Mössbauer parameters", "of": {"nucleus": "197Au"}, "method": {"name": "r²SCAN", "program": "dft", "known_error": "Those of linear gold(I) were 11 to 38% too small, and those of square-planar gold(III) up to 1.9 mm/s off, most of all where the measured one is near zero."}, "notes": ["Spin–orbit coupling is left out, which can move the gradients at and beside Au. In our tests it moved some heavy elements' by next to nothing, and Bi's in Bi₂Se₃ by over half."], "caution": "Some of these results are doubtful; see the notes after them.", "values": {"sites": {"Au1": {"isomer_shift_mm_per_s": null, "quadrupole_splitting_mm_per_s": 0.47, "Vzz_1e21_V_per_m2": 4.26, "asymmetry": 0.51, "Vzz_axis": "at 21° to its shortest bond (to Ag)"}, "Au2": {"isomer_shift_mm_per_s": null, "quadrupole_splitting_mm_per_s": -0.7, "Vzz_1e21_V_per_m2": -6.56, "asymmetry": 0.29, "Vzz_axis": "at 31° to its shortest bond (to Au)"}}}, "structure": {"cell": {"a": 12.562, "c": 7.152}, "sites": [["Cu", "3a", 0, 0, 0], ["Ag", "18f", 0.0178, 0.139, 0.6668], ["Au", "18f", 0.0346, 0.2809, 0.3313], ["Au", "18f", 0.0762, 0.5625, 0.668]], "relaxed_in": "r²SCAN", "starting_structure": "a calculated one from the Alexandria database"}, "ground_state": {"method": "r²SCAN", "program": "dft", "energy_above_hull_meV_per_atom": 33, "magnetic_order": "none"}, "notes_on_the_results": {"notes": ["The parameters are for atoms at rest. Velocities are for the γ ray of 77.3 keV. The splitting has the sign of eQVzz, for the ground level's tabulated quadrupole moment Q of +547 mb (Stone, IAEA, INDC(NDS)-0833, 2021). A site's number counts its element's sites in the structure's order.", "At Au1 the isomer shift comes out as −0.07 mm/s.", "At Au1, a coarser mesh of k-points changes the quadrupole splitting by 0.05 mm/s.", "At Au2 the isomer shift comes out as +0.01 mm/s.", "At Au2, a coarser mesh of k-points changes the quadrupole splitting by 0.05 mm/s.", "By Löwdin's projections in the DFT code, Au1's d orbitals hold 9.79 electrons, and dxy + dx²−y² − (dxz + dyz)/2 − dz² is −0.01, with z along the axis of Vzz; Au2's d orbitals hold 9.78 electrons, and dxy + dx²−y² − (dxz + dyz)/2 − dz² is +0.01, with z along the axis of Vzz. These counts move charge from anions to cations, so they compare only between sites with like neighbours, and to about 0.03 electron. A positive imbalance makes Vzz more positive, but uneven p orbitals, which aren't counted, often outweigh it.", "The isomer shift is against a source in Pt, from the density at the nucleus by a straight line that is fitted to the measured shifts of 12 sites. It misses those by nearly a fifth of their range, so the shift isn't given as a value."]}, "run_times": {"this_property": ["r²SCAN single point with electric field gradients (19 atoms, 640 k-points): 38 s on 16 vCPUs (Intel Xeon).", "r²SCAN single point with electric field gradients on a coarser k-mesh as a check (19 atoms, 7×7×7 k-mesh): 1.8 min on 4 vCPUs (Intel Xeon).", "r²SCAN single point (19 atoms, 7×7×7 k-mesh): 26 s on 16 vCPUs (AMD EPYC).", "Together these used 24 vCPU-minutes."]}}